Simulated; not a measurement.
{"formula": "Ti9InAl2", "space_group": "P4/mmm", "property": "electric field gradients and quadrupole couplings", "method": {"name": "r²SCAN", "program": "dft", "known_error": "In our tests on 74 crystals, none a known magnet or with a U, 83 quadrupole couplings lay typically 10% from the measured ones, but small ones can be far off, and in four salts with nearly degenerate d orbitals Fe's Mössbauer splittings were mostly 1.6 to 3 times too large."}, "notes": ["The gradients are for atoms at rest. Vzz is the tensor's principal value of largest size. A coupling is the size of eQVzz/h, for the isotope's tabulated quadrupole moment Q (Stone, IAEA, INDC(NDS)-0833, 2021). A site's number counts its element's sites in the structure's order.", "Spin–orbit coupling is left out, which can move the gradients at and beside In. In our tests it moved some heavy elements' by next to nothing, and Bi's in Bi₂Se₃ by over half.", "The gradients are those of the magnetic state, whose order, uneven filling of the orbitals or slight distortion can give a site a gradient or an asymmetry that the structure's symmetry forbids. Where it makes a site's atoms differ, the largest is given. An NQR line leaves out the hyperfine field of that order, which would split it.", "The remaining notes are on the crystal's structure and ground state.", "r²SCAN can give a metal moments that are too large, or that the real one lacks, and can choose the wrong order."], "caution": "Some of these results are doubtful; see the notes after them.", "structure": {"cell": {"a": 4.1, "c": 12.221}, "sites": [["Ti", "1a", 0, 0, 0], ["Ti", "2e", 0, 0.5, 0.5], ["Ti", "2g", 0, 0, 0.3366], ["Ti", "4i", 0, 0.5, 0.1749], ["In", "1c", 0.5, 0.5, 0], ["Al", "2h", 0.5, 0.5, 0.336]], "relaxed_in": "r²SCAN", "starting_structure": "a calculated one from the Alexandria database"}, "values": {"sites": {"Ti1": {"Vzz_1e21_V_per_m2": -3.06, "asymmetry": 0.0, "isotope": "49Ti", "quadrupole_coupling_size_MHz": 18.3, "highest_NQR_line_MHz": 3.91}, "Ti2": {"Vzz_1e21_V_per_m2": -1.94, "asymmetry": 0.39, "isotope": "49Ti", "quadrupole_coupling_size_MHz": 11.6, "highest_NQR_line_MHz": 2.44}, "Ti3": {"Vzz_1e21_V_per_m2": -2.26, "asymmetry": 0.0, "isotope": "49Ti", "quadrupole_coupling_size_MHz": 13.5, "highest_NQR_line_MHz": 2.9}, "Ti4": {"Vzz_1e21_V_per_m2": -3.05, "asymmetry": 0.12, "isotope": "49Ti", "quadrupole_coupling_size_MHz": 18.2, "highest_NQR_line_MHz": 3.89}, "In": {"Vzz_1e21_V_per_m2": 1.16, "asymmetry": 0.0, "isotope": "115In", "quadrupole_coupling_size_MHz": 21.7, "highest_NQR_line_MHz": 3.61}, "Al": {"Vzz_1e21_V_per_m2": -0.31, "asymmetry": 0.0, "Vzz_axis": "along c", "isotope": "27Al", "quadrupole_coupling_size_MHz": 1.08, "highest_NQR_line_MHz": 0.325}}}, "ground_state": {"method": "r²SCAN", "program": "dft", "energy_above_hull_meV_per_atom": 29, "magnetic_order": "antiferromagnetic", "kind_of_order_is_decided_in_this_method": false}, "notes_on_the_results": {"notes": ["By Löwdin's projections, Al's p orbital along the axis of Vzz holds 0.94 electrons, and the two across it 0.93 each on average. These counts move charge from anions to cations, so they compare only between sites with like neighbours, and to about 0.03 electron. In our tests an imbalance of under 0.2 electron followed the gradient poorly.", "At Ti1, Ti2, Ti3, Ti4 and In, a coarser mesh of k-points may change the gradient by up to a quarter, or by 0.04 × 10²¹ V/m² where it is small.", "The remaining notes are on the crystal's structure and ground state.", "The magnetic order is undecided, since the lowest states are too close to rank with confidence."]}, "run_times": {"this_property": ["r²SCAN single point with electric field gradients, 2 runs (12 atoms, spin-polarised): 45 s (432 k-points) and 81 s (968 k-points) on 16 vCPUs (AMD EPYC).", "r²SCAN single point (12 atoms, 486 k-points, spin-polarised): 70 s on 16 vCPUs (AMD EPYC).", "Together these used 52 vCPU-minutes."]}}